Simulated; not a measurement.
{"formula": "Cu2SiO3", "space_group": "Imm2", "property": "surface energy and band edges", "of": {"face": "(0 5 1)", "terminations": ["CuO, with half a plane of O at 0.44 Å and Si at 0.83 Å beneath it as cut", "half a plane of O, with Cu at 0.94 Å beneath it as cut"]}, "method": {"name": "r²SCAN on a slab, with HSE06 for the band edges that are marked so", "program": "dft", "known_error": "In our tests on ten faces, ionisation energies were on average 0.4 eV off in HSE06 and 0.8 in r²SCAN, and up to 1.1 and 1.7 too low (MgO), and seven faces' affinities 0.3 and 0.4 eV off on average, and up to 0.9 and 1.2; the surface energy is untested."}, "notes": ["The band edges given are the crystal's own.", "The surface stress is rough: in our test on one face of a metal, it went from 0.8 to 1.9 N/m with the mesh and the thickness.", "The cut isn't flat, but goes round some atoms.", "The cut breaks 23.2 Cu–O (1.95 to 2.07 Å) bonds per nm², besides 8.7 Cu–O (2.80 Å) and 5.8 Cu–Cu (2.68 Å) contacts, for the two new faces together.", "The slab's two sides differ, so its energy and stress are their means, and any pair of numbers is in the order of the terminations.", "The slab is bare and stoichiometric. A learned potential (PET-OMat) chose its cut and starting positions, from which r²SCAN relaxed it, with its middle held. A reconstruction may have been missed.", "The remaining notes are on the crystal's structure and ground state.", "r²SCAN binds monovalent Cu in oxides too weakly against divalent Cu and the metal, by about 0.1 eV for each Cu atom in our test against measurement. So it makes Cu₂O unstable against CuO and Cu, though the real one is stable.", "r²SCAN puts Cu's and Ag's filled d levels too high, so such a compound's gap is typically 0.8 to 1.5 eV too narrow, and can close."], "caution": "Some of these results are doubtful; see the notes after them.", "values": {"mean_surface_energy_J_per_m2": 1.09, "ionisation_energy_eV": [5.86, 6.13], "electron_affinity_eV": [4.92, 5.19], "ionisation_energy_hse06_eV": [6.38, 6.82], "electron_affinity_hse06_eV": [3.98, 4.43], "work_function_eV": [5.77, 6.04], "mean_tensile_surface_stress_averaged_over_directions_N_per_m": 0.6, "outer_atoms_move_out_from_slab_middle_A": [{"O": -0.05, "Cu": 0.2}, {"O": -0.27}]}, "structure": {"cell": {"a": 2.834, "b": 10.689, "c": 4.382}, "sites": [["Cu", "4d", 0, 0.278, 0], ["Si", "2a", 0, 0, 0.0418], ["O", "2b", 0, 0.5, 0.341], ["O", "4d", 0, 0.1264, 0.2458]], "relaxed_in": "r²SCAN", "starting_structure": "a guess, made by putting other elements into a known structure and scaling its cell", "slab": {"atoms": 54, "thickness_A": 17.3, "surface_cell": {"a": 2.83, "b": 12.27, "gamma": 83.4}}}, "ground_state": {"method": "r²SCAN", "program": "dft", "energy_above_hull_meV_per_atom": 231, "magnetic_order": "none"}, "notes_on_the_results": {"notes": ["Relaxing moves Cu atoms by up to 2.6 Å, so the values are of a face that has rearranged, and may no longer end as it was cut.", "Relaxed in a learned potential, the crystal itself gains a little by distorting, which may have lowered this surface energy by up to 0.10 J/m².", "The slab has no gap, because its faces have states of their own or charge passes between them. Moments or a larger reconstruction could open a gap and lower the energy.", "HSE06 was run on a mesh that is coarse for a slab with no gap, so its band edges are less sure.", "HSE06 changes the step in potential across the face by 0.7 eV, far more than usual, so its band edges are less sure.", "The surface stress isn't converged with thickness: a thinner slab gives 1.1 N/m.", "The remaining notes are on the crystal's structure and ground state.", "The crystal's relaxation moved far from the starting structure."]}, "run_times": {"this_property": ["The learned potential PET-OMat, first guess at the structure, which DFT may not use (6 atoms): 9 s on 4 vCPUs (AMD EPYC).", "The learned potential PET-OMat, screening and relaxations of candidate slabs, 4 runs (at most 128 atoms): from 94 s (1 face) to 6.7 min (14 faces) on 16 vCPUs (AMD EPYC), summing to 13 min.", "r²SCAN relaxation in a fixed cell, 8 runs (cell with vacuum): from 40 s (48 atoms, 18 k-points, 6 steps) to 3.3 min (54 atoms, 42 k-points, 10 steps) on 16 vCPUs (AMD EPYC), summing to 12 min.", "r²SCAN single point, 16 runs: from 18 s (36 atoms, 12 k-points, cell with vacuum) to 3.0 min (54 atoms, 100 k-points, cell with vacuum) on 16 vCPUs (AMD EPYC), summing to 22 min.", "r²SCAN single point, 4 runs: from 21 s (6 atoms, 540 k-points) to 52 s (48 atoms, 8 k-points, cell with vacuum) on 4 vCPUs (AMD EPYC), summing to 1.9 min.", "r²SCAN single point with band energies (72 atoms, 21 k-points, bands at 21 k-points, cell with vacuum): 95 s on 16 vCPUs (AMD EPYC).", "r²SCAN single point with band energies, 2 runs (6 atoms, bands at 1 k-point): 8 s (288 k-points) and 10 s (384 k-points) on 4 vCPUs (AMD EPYC).", "HSE06 single point (6 atoms, 288 k-points): 13 s on 16 vCPUs (AMD EPYC).", "HSE06 single point, 3 runs (cell with vacuum): from 1.8 min (36 atoms, 12 k-points) to 2.9 min (36 atoms, 16 k-points) on 16 vCPUs (AMD EPYC), summing to 6.9 min.", "Together these used 15 vCPU-hours.", "These runs were for 4 cuts of its faces together."]}}